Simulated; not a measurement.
{"material": "amorphous Si₄₃C₃₆H₂₁ at 2.448 g/cm³", "family": "covalent amorphous films", "design": {"base": "Si", "second": "C", "second_percent": 36, "third": "H", "third_percent": 21, "fourth": null, "fourth_percent": 0, "packing": 102}, "nominal_atomic_percent": {"C": 36.0, "H": 21.0, "Si": 43.0}, "method": "One cell of this glass, which learned potentials quenched from the melt and DFT then relaxed. One cell's values scatter about the glass's. Springs hindered gas molecules from forming while it was hot, and where there is Si they also hinder any O from bonding to C or H. The density is an input. So fast a quench leaves far more dangling bonds than a real film has, and the composition may really crystallise or unmix. VASP then calculated the cells in r²SCAN+rVV10 at one k-point, without spin. A cell counts as relaxed if no force is over 0.15 eV/Å. A learned potential proposes how the ions follow a strain or a field, and directions in which it slides are pinned. That can leave one cell's modulus a fifth too high. The moduli are Voigt's averages, an upper bound. Neighbours are counted within 0.4 Å of the sum of their covalent radii but not across four-membered rings, and their means are over the atoms other than hydrogen. The mean bond length averages each kind of bond's median, and leaves out bonds to hydrogen. The formation energy is from the elements' crystals and molecules, whose runs had their own cutoff and k-meshes, with no correction. The electrons' responses are plain r²SCAN's. The spectrum is of independent electrons on a finer mesh, with the empty bands raised by HSE06's shift. The index is at 633 nm, from ε∞ in a finite field, with that spectrum's dispersion. A defect's absorption can pull a cell's index below √ε∞.", "check_against_measurements": {"summary": "Against measurements on deposited films, at their measured densities, this method's mean error, and its root-mean-square error in a change, were: Young's modulus 15% high and 31% (9 cases, and 4 with no value); index 31% high and 76% (10 cases, and 7 with no value); dielectric constant κ 4% low and 23% (13 cases, and 1 with no value). Over amorphous materials of all sorts, they were 1% high and 2% for 50 bond lengths, and 1% high and 13% for 53 coordination numbers. The index did no better than predicting no change. No formation energy or thermal conductivity was compared.", "properties": {"Young's modulus": {"bar": "missed, with an error in a change of 31%, against a bar of 22% and 143% for predicting no change", "least_change_taken_as_resolved": "37%"}, "dielectric constant κ": {"bar": "missed, with an error in a change of 23%, against a bar of 15% and 40% for predicting no change", "least_change_taken_as_resolved": "27%"}, "mean bond length": {"bar": "missed, with an error in a change of 2.7% among films, against a bar of 2% and 22% for predicting no change", "least_change_taken_as_resolved": "4%"}, "mean coordination number": {"bar": "missed, with an error in a change of 13% (15% among films), against a bar of 10% and 69% for predicting no change", "least_change_taken_as_resolved": "17%"}}, "failed": {"refractive index": "an error in a change of 76%, against a bar of 3.5% and 18% for predicting no change"}}, "atoms_in_the_cell": {"C": 42, "H": 24, "Si": 50}, "density_g_per_cm3": 2.448, "youngs_modulus_gpa": 180.872, "mean_coordination": 3.967, "mean_bond_length_angstrom": 1.926, "formation_energy_ev_per_atom": 0.126, "pressure_gpa": -3.641, "static_dielectric_constant": 11.062, "refractive_index": 2.581, "bulk_modulus_gpa": 91.81, "shear_modulus_gpa": 77.187, "electronic_dielectric_constant": 7.183, "hse06_gap_between_levels_at_gamma_ev": 0.717, "failures": [], "structure_from_the_learned_potential": {"cubic_cell_side_angstrom": 10.945, "positions_angstrom": {"C": [[1.252, 2.988, 7.574], [4.443, 1.479, 3.423], [10.115, 7.314, 10.748], [9.677, 9.594, 1.794], [2.167, 3.299, 2.309], [6.574, 10.63, 2.261], [10.095, 9.086, 4.926], [3.766, 9.363, 3.005], [7.016, 4.233, 8.109], [0.589, 1.263, 5.012], [5.005, 4.405, 3.559], [10.05, 4.966, 8.725], [5.274, 5.08, 10.308], [7.77, 9.98, 10.561], [7.483, 7.859, 6.009], [6.138, 2.306, 5.958], [10.723, 10.458, 10.282], [10.176, 0.202, 7.192], [5.876, 10.252, 5.122], [0.506, 2.609, 10.655], [2.325, 5.846, 0.281], [3.426, 10.852, 0.252], [9.326, 3.014, 6.47], [2.571, 6.319, 3.316], [5.047, 8.143, 0.336], [5.669, 7.605, 3.505], [8.637, 0.783, 4.466], [3.254, 2.574, 10.251], [6.099, 2.795, 0.925], [7.637, 6.83, 9.759], [5.731, 1.729, 9.25], [8.955, 1.48, 1.337], [1.843, 8.547, 0.93], [10.246, 3.479, 3.566], [2.36, 0.463, 1.215], [9.124, 4.517, 0.718], [9.947, 8.293, 7.967], [3.423, 1.001, 6.233], [2.443, 3.588, 4.903], [0.378, 5.408, 5.856], [7.23, 2.859, 3.308], [8.743, 2.292, 9.713]], "H": [[5.52, 6.534, 8.002], [6.946, 4.863, 5.375], [1.373, 9.698, 8.18], [6.087, 8.81, 8.768], [1.759, 5.571, 8.235], [6.881, 5.364, 1.897], [3.973, 3.442, 7.273], [10.94, 6.431, 5.988], [1.2, 8.704, 3.54], [7.996, 6.952, 1.574], [2.296, 5.031, 10.492], [8.807, 5.366, 4.977], [1.824, 9.797, 5.585], [4.591, 5.971, 1.703], [0.138, 8.627, 4.94], [6.117, 5.135, 0.071], [3.214, 8.696, 9.461], [3.961, 8.321, 5.663], [1.64, 0.86, 9.002], [3.016, 6.06, 6.007], [5.248, 10.368, 7.582], [3.143, 9.504, 7.476], [9.763, 6.088, 2.844], [1.365, 7.569, 9.383]], "Si": [[10.866, 1.913, 6.727], [5.349, 8.962, 2.052], [4.477, 6.136, 3.288], [6.379, 5.716, 8.898], [3.614, 3.182, 3.495], [5.989, 1.511, 2.367], [2.299, 8.18, 2.729], [6.788, 9.45, 6.549], [2.085, 5.438, 5.024], [9.452, 6.914, 9.036], [10.159, 10.936, 5.239], [0.842, 10.152, 0.892], [9.534, 9.147, 10.926], [8.706, 3.682, 8.133], [5.027, 3.175, 10.395], [1.752, 5.138, 1.971], [3.788, 10.808, 7.698], [10.204, 3.935, 10.282], [7.448, 0.782, 9.429], [10.105, 1.302, 10.709], [4.723, 8.894, 4.533], [5.006, 0.995, 5.213], [9.089, 8.854, 3.38], [8.923, 2.132, 3.157], [6.346, 3.692, 4.733], [1.699, 2.325, 9.233], [4.012, 0.885, 9.768], [1.081, 7.257, 10.798], [6.013, 2.813, 7.744], [6.325, 4.056, 2.26], [8.169, 10.698, 1.312], [2.801, 2.769, 6.519], [7.389, 7.503, 4.241], [7.346, 10.412, 3.951], [10.879, 9.863, 8.389], [2.113, 0.228, 5.091], [8.286, 0.107, 7.442], [9.143, 8.407, 6.41], [2.082, 2.29, 0.788], [3.418, 9.088, 10.875], [0.653, 4.792, 7.628], [8.028, 2.864, 0.462], [4.224, 6.342, 0.219], [7.967, 1.765, 5.932], [8.618, 6.333, 0.385], [3.118, 0.176, 2.975], [10.295, 4.828, 2.245], [1.008, 2.769, 3.886], [6.647, 8.481, 10.115], [9.857, 4.353, 5.204]]}}, "structure_relaxed_by_dft": {"cubic_cell_side_angstrom": 10.945, "positions_angstrom": {"C": [[1.259, 2.996, 7.583], [4.452, 1.476, 3.444], [10.083, 7.325, 10.728], [9.69, 9.593, 1.788], [2.189, 3.309, 2.322], [6.568, 10.636, 2.26], [10.157, 9.103, 4.858], [3.757, 9.374, 3.024], [7.0, 4.204, 8.093], [0.609, 1.301, 5.015], [5.023, 4.423, 3.586], [10.03, 4.969, 8.719], [5.238, 5.076, 10.284], [7.735, 9.982, 10.555], [7.608, 7.833, 5.855], [6.154, 2.268, 5.954], [10.706, 10.466, 10.259], [10.182, 0.204, 7.184], [5.898, 10.226, 5.118], [0.488, 2.617, 10.668], [2.305, 5.848, 0.263], [3.412, 10.85, 0.295], [9.332, 3.0, 6.47], [2.558, 6.319, 3.303], [5.019, 8.116, 0.359], [5.659, 7.595, 3.477], [8.663, 0.8, 4.453], [3.234, 2.568, 10.264], [6.088, 2.829, 0.945], [7.608, 6.824, 9.734], [5.697, 1.742, 9.268], [8.954, 1.489, 1.341], [1.81, 8.545, 0.941], [10.25, 3.497, 3.567], [2.312, 0.462, 1.263], [9.114, 4.533, 0.731], [9.965, 8.304, 7.934], [3.434, 1.003, 6.255], [2.467, 3.599, 4.918], [0.391, 5.407, 5.855], [7.245, 2.876, 3.309], [8.744, 2.311, 9.717]], "H": [[5.527, 6.523, 7.944], [6.966, 4.797, 5.498], [1.422, 9.729, 8.177], [5.983, 8.827, 8.798], [1.75, 5.591, 8.264], [6.822, 5.412, 1.826], [4.023, 3.423, 7.319], [0.009, 6.433, 5.982], [1.209, 8.754, 3.549], [7.946, 6.954, 1.559], [2.27, 5.036, 10.464], [8.779, 5.373, 4.998], [1.789, 9.841, 5.661], [4.547, 5.911, 1.687], [0.197, 8.64, 4.814], [6.085, 5.153, 0.045], [3.193, 8.699, 9.483], [3.98, 8.319, 5.679], [1.63, 0.858, 9.011], [3.051, 6.077, 6.009], [5.303, 10.497, 7.633], [3.214, 9.489, 7.434], [9.804, 6.135, 2.848], [1.349, 7.593, 9.375]], "Si": [[10.866, 1.915, 6.723], [5.337, 8.954, 2.072], [4.475, 6.149, 3.279], [6.356, 5.696, 8.872], [3.638, 3.185, 3.512], [5.991, 1.518, 2.376], [2.293, 8.194, 2.737], [6.908, 9.388, 6.476], [2.106, 5.456, 5.033], [9.434, 6.93, 9.003], [10.191, 10.934, 5.205], [0.767, 10.138, 0.953], [9.503, 9.17, 10.896], [8.704, 3.687, 8.112], [5.007, 3.182, 10.409], [1.753, 5.14, 1.961], [3.829, 10.802, 7.712], [10.16, 3.919, 10.27], [7.44, 0.79, 9.423], [10.097, 1.3, 10.717], [4.75, 8.862, 4.532], [5.025, 0.96, 5.223], [9.01, 8.805, 3.394], [8.934, 2.139, 3.158], [6.362, 3.689, 4.759], [1.678, 2.325, 9.248], [3.98, 0.875, 9.8], [1.054, 7.269, 10.79], [5.974, 2.785, 7.731], [6.339, 4.097, 2.283], [8.154, 10.704, 1.315], [2.81, 2.76, 6.529], [7.411, 7.103, 4.174], [7.382, 10.404, 3.952], [10.914, 9.87, 8.381], [2.123, 0.239, 5.115], [8.285, 0.068, 7.452], [9.238, 8.392, 6.32], [2.06, 2.287, 0.805], [3.389, 9.091, 10.907], [0.654, 4.808, 7.635], [8.022, 2.883, 0.483], [4.205, 6.337, 0.22], [7.99, 1.736, 5.927], [8.585, 6.34, 0.366], [3.119, 0.177, 2.979], [10.284, 4.856, 2.247], [1.018, 2.792, 3.898], [6.588, 8.471, 10.116], [9.846, 4.363, 5.219]]}}, "run_times": ["melt and quenches on learned NEPs in LAMMPS, and an anneal on PET-MAD-S 1.6, 6 runs (114 to 116 atoms): 2,999 to 3,363 s each on 4 vCPUs (Intel Xeon).", "r²SCAN+rVV10 relaxation in VASP, 6 runs (114 to 116 atoms): 195 to 866 s each on 16 vCPUs (AMD EPYC, Intel Xeon).", "r²SCAN response to a field in VASP, 4 runs (114 to 116 atoms): 569 to 1,275 s each on 16 vCPUs (AMD EPYC).", "r²SCAN+rVV10 force constants in VASP, 4 runs (114 to 116 atoms): 402 to 458 s each on 16 vCPUs (Intel Xeon).", "r²SCAN+rVV10 elastic constants in VASP, 6 runs (114 to 116 atoms): 591 to 911 s each on 16 vCPUs (AMD EPYC, Intel Xeon).", "HSE06 levels in VASP, 4 runs (114 to 116 atoms): 70 to 105 s each on 16 vCPUs (AMD EPYC, Intel Xeon).", "r²SCAN optical spectrum in VASP, 4 runs (114 to 116 atoms): 314 to 407 s each on 16 vCPUs (AMD EPYC)."]}